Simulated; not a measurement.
{"formula": "HfTaMo6", "space_group": "Amm2", "property": "optical response and colour of a metal", "method": {"name": "r²SCAN", "program": "dft", "known_error": "In our tests on 21 metals, its reflectance near 633 nm missed the measured one by 4 percentage points in the median, but by 19 to 28 in copper, TiN and AuAl₂, and in an earlier test by 38 in VN."}, "notes": ["The spectrum is that of independent particles, without local fields or spin–orbit coupling. The free electrons' damping isn't calculated, but taken as 0.1 eV. The transitions between bands are smeared by 0.1 eV, and their lifetimes, which would smooth peaks and dips, are left out.", "A reflectance is a flat surface's at normal incidence, and the colour is that of its mirror reflection in daylight. They and ε are means over polarisations. The film is free-standing and has that mean ε, and the sunlight is AM1.5G. The sphere is far smaller than the wavelength, and a value for a range is a mean over photon energy.", "The lowest plasmon is taken as the first energy at which ε₁ rises through zero with an ε₂ under 2, or under 5 if that zero is sharp. The strongest peak of energy loss can lie far higher. Over 8 eV ε₁ often grazes zero, so the plasmon can be many eV wide, and another zero could have counted. Its energy hasn't been tested against measurement."], "values": {"unscreened_plasma_energy_of_free_electrons_eV": 6.76, "least_unscreened_plasma_energy_over_polarisations_eV": 6.44, "polarisation_of_plasmon_and_onset": "along b", "lowest_plasmon_eV": 11.06, "interband_onset_eV": null, "reflectance_percent": {"450 nm": 58, "550 nm": 60, "633 nm": 59, "650 nm": 60}, "permittivity_at_633_nm": {"ε1": -2.2, "ε2": 26}, "interband_ε2": {"0.5 eV": 76, "0.75 eV": 45, "1 eV": 40, "1.25 eV": 39, "1.5 eV": 32, "2 eV": 26, "3 eV": 20, "5 eV": 16}, "plasmonic_quality_−ε1/ε2_at_633_nm": 0.09, "colour_CIELAB": {"L*": 82, "a*": -1, "b*": 1, "C*": 2}, "sunlight_absorbed_by_an_opaque_piece_percent": 33, "daylight_through_a_10_nm_film_percent": 16, "width_of_hyperbolic_range_eV": 0.0, "absorption_of_a_small_sphere_in_water_um2_per_um3": {"400 to 700 nm": 11, "700 to 1350 nm": 3.7}, "mean_interband_ε2_from_800_to_2500_nm": 43}, "structure": {"cell": {"a": 4.512, "b": 6.412, "c": 9.065}, "sites": [["Hf", "2a", 0, 0, 0], ["Ta", "2b", 0.5, 0, 0.2478], ["Mo", "2a", 0, 0, 0.4977], ["Mo", "2b", 0.5, 0, 0.7495], ["Mo", "4d", 0, 0.2465, 0.7491], ["Mo", "4e", 0.5, 0.243, 0.4988]], "relaxed_in": "r²SCAN", "starting_structure": "a calculated one from the Alexandria database"}, "ground_state": {"method": "r²SCAN", "program": "dft", "energy_above_hull_meV_per_atom": 63, "magnetic_order": "none"}, "notes_on_the_results": {"notes": ["The free electrons' plasma energy is 6.76 eV (6.4 along a, 7.2 along b and 6.6 along c). The plasmon is given for light polarised along b, where the crystal conducts best. That polarisation's ε₁ first rises through zero at 3.53 eV, but with an ε₂ of 18 that is too damped to count as a plasmon. The lowest zero that is sharp, or has little loss, is the plasmon at 11.06 eV.", "For light polarised along b, the ε₂ of the transitions between bands is already over 1 at 0.3 eV, the lowest energy that is looked at, so no onset is given. A clear window, in which it stays under 1 just above the plasmon, is looked for only where the plasmon lies under 5 eV.", "At 633 nm, depending on the polarisation, it reflects 61% along a, 60% along b and 57% along c, a contrast of 3 points by the unrounded values.", "The absorption of a small sphere of it in water has no strong, clear peak between 0.5 and 5 eV, but rises to 30 μm² per μm³ by 5 eV. The sphere's plasmon needs ε₁ near −3.5 and a small ε₂.", "From 3.53 eV to 3.99 eV, ε₁ is negative for one polarisation and positive for another, and that is the widest of several such stretches. But to count as hyperbolic it has to be larger in size than ε₂ in both, and no such range is 0.05 eV wide. Within that stretch it comes nearest at 3.80 eV, where ε is −1.1 + 19i along a, 0.80 + 19i along b and −0.58 + 20i along c."]}, "run_times": {"this_property": ["r²SCAN single point with independent-particle optics (8 atoms, 480 k-points, 240-point k-mesh for the optics, 143 bands, k·p interpolation between the k-points): 3.1 min on 4 vCPUs (AMD EPYC)."]}}